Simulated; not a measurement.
{"property": "migration barrier of a dopant or an impurity", "host": "GaP", "host_structure": "zinc-blende", "guest": "La", "defect": "interstitial La", "charge": 3, "unpaired_electrons": 0, "choice_of_charge": "Only this charge was tried. It needn't be the stable one at a given Fermi level.", "definition": "The highest point of the lowest path that was found on which the guest can travel without end in at least one direction, counted from the defect's lowest form (a form is a relaxed local minimum), at a fixed charge and spin. As for diffusion in equilibrium, the path needn't pass through that form, though a guest that starts there has to get out of it first. The guest may take a host atom's site while that atom stays beside it (within 3.3 Å for the lowest form, unless the path has a lower one, and about 4.7 Å on the way, or 0.3 Å more in the larger cell). It leaves out the energy to form the defect, and any trapping at others.", "method": "Plane-wave PAW DFT in our DFT code, on the host's r²SCAN lattice, with the supercell fixed and all atoms free. Forms were relaxed from many starts and joined by climbing-image elastic bands, in r²SCAN at 420 eV, in 64 sites with 2×2×2 k-points. The search then went on from its low forms and hops in 216 sites with one mean-value k-point. In all it took 77 relaxations and 44 bands in r²SCAN. r²SCAN's barrier is from single points on the deciding structures, at 520 eV with 2×2×2 k-points. HSE06's adds to each of those the change from r²SCAN to HSE06 in the 64-site cell, where both relaxed the forms and the bands. HSE06 had no search of its own. The barrier has no spin polarisation. Single points at 420 eV, with the searches' k-points, then tested the lowest form and the highest saddle against r²SCAN's triplet and, if that lay under 2.5 eV above, against a start with opposite spins. Warnings about magnetism can come from those. A charged cell has a uniform background, and no correction, which would nearly cancel in a barrier. There is no zero-point, thermal, spin–orbit or added dispersion term.", "known_errors": "Against measured barriers of interstitials, r²SCAN missed 13 in covalent semiconductors, mostly silicon, by 0.11 eV on average (at worst 0.75 too low); 5 of H, Li and He in TiO₂, SnO₂ and In₂O₃ by 0.42 eV on average (at worst 1.15 too low); and 10 loosely measured ones, most in nitrides, by 0.43 eV on average (at worst 1.15 too low). HSE06 did about as well. None was of a halogen or in HfO₂, ZrO₂ or Al₂O₃, and a measured barrier can include trapping or be along a harder direction. The search can miss a lower form or path. A second one, with other random starts and twice the effort, moved 3 of 97 barriers by over 0.1 eV. VASP, on the same structures, came within 0.02 eV of 18 r²SCAN barriers of closed-shell defects in hosts with a gap, on average, and 0.11 at worst.", "migration_barrier_eV": {"r2SCAN": 0.63, "HSE06": 0.68}, "r2SCAN_barrier_is_for_travel": "in all three dimensions", "directions": {"about": "These are r²SCAN's as relaxed, and those by extent count from form A. Directions and planes are in the conventional cell, and stand for their equivalents, which together may span more dimensions than one path does. All but the lowest had a lighter search, and so are upper bounds.", "r2SCAN_barriers_by_extent_of_travel_eV": {"in all three dimensions": 0.63}}, "path": {"about": "Structures and energies here are r²SCAN's as relaxed, before the final single points, and energies count from form A. A letter stands for all of a form's copies by symmetry, and a hop may be taken either way. Up to five of the lowest forms are listed, with those on the path. Other atoms than those named may lie well off their sites.", "forms": {"A": {"r2SCAN_energy_eV": 0.0, "is": "La between the sites. Nearest to the guest are 4 Ga at 2.78 to 2.79 Å and 6 P at 2.84 to 2.85 Å."}, "B": {"r2SCAN_energy_eV": 0.26, "is": "La between the sites. Nearest to the guest are 4 P at 2.61 to 2.62 Å and 6 Ga at 3.02 Å."}, "C": {"r2SCAN_energy_eV": 0.3, "is": "La between the sites, with a displaced Ga atom 3.3 Å from it. Nearest to the guest are 3 P at 2.68 to 2.82 Å, 4 Ga at 3.20 to 3.27 Å and 1 P at 3.34 Å."}}, "hops": [{"hop": 1, "between": ["A", "C"], "largest_moves": "Ga by 2.4 Å and La by 1.2 Å", "r2SCAN_energies_along_it_eV": [0.0, 0.16, 0.32, 0.48, 0.63, 0.57, 0.41, 0.3], "is_the_highest": true}, {"hop": 2, "between": ["C", "C"], "largest_moves": "La by 1.8 Å", "r2SCAN_energies_along_it_eV": [0.3, 0.45, 0.58, 0.45, 0.3]}], "a_sequence_of_hops_that_repeats": [1, 2, 1], "at_the_highest_saddle": "Nearest to the guest are 3 P at 2.65 to 2.85 Å, 4 Ga at 2.94 to 3.07 Å and 2 P at 3.14 to 3.16 Å."}, "r2SCAN_as_relaxed_by_sites_in_the_supercell_eV": {"64": 0.72, "216": 0.63, "64, for the larger cell's form and saddle": 0.72}, "structures": {"about": "The cells are the host's r²SCAN ones. The atoms are those within 4.5 Å of the guest, in Å from it, as r²SCAN relaxed them. The saddle needn't lie beside the lowest form.", "space_group": "F-43m (216)", "conventional_cell_ang": [[5.451, 0.0, 0.0], [0.0, 5.451, 0.0], [0.0, 0.0, 5.451]], "supercell_ang": [[0.0, -16.353, 0.0], [-16.353, 0.0, 0.0], [0.0, 0.0, -16.353]], "lowest_form": ["La 0.00 0.00 0.00", "Ga -1.61 -1.60 -1.61", "Ga -1.61 1.61 1.61", "Ga 1.61 1.61 -1.61", "Ga 1.61 -1.61 1.61", "P 0.00 -2.84 0.00", "P 2.84 0.00 0.00", "P 0.00 0.00 2.84", "P -2.85 0.00 0.00", "P 0.00 2.85 0.00", "P 0.00 0.00 -2.85"], "highest_saddle": ["La 0.00 0.00 0.00", "P -0.60 -0.68 -2.49", "P 2.59 -0.39 0.76", "P -0.52 2.65 0.92", "Ga -1.91 -2.01 -0.96", "Ga 1.17 -1.86 2.11", "Ga -1.89 0.93 2.22", "Ga 1.55 2.65 -0.15", "P -3.06 -0.43 0.58", "P -0.33 -3.09 0.59", "P -0.31 -0.42 3.36", "P 2.48 2.42 -2.20", "Ga -1.82 0.96 -3.59", "Ga 1.03 -1.91 -3.59", "Ga 3.79 -1.80 -0.74", "Ga -1.81 3.79 -0.79", "P -3.07 2.31 -2.11", "P 2.39 -3.13 -2.10"]}, "warnings_in_any_run_including_those_set_aside": {"cutoff_below_recommended": "The cutoff of 420 eV is below the recommended 500 eV.", "neb_end_point": "The last end point has a residual force of 0.0559 eV/Å, so the barrier from this end point is underestimated.", "lost_moment": "An atom or the cell lost its initial magnetic moment."}, "run_times": ["a first look at one charge, with several r²SCAN relaxations side by side, in our DFT code (65 atoms): 342 s on 16 vCPUs (AMD EPYC).", "a stretch of the search, which is many r²SCAN relaxations and elastic bands, in our DFT code, 5 runs (65 to 217 atoms): 3,210 to 7,924 s each on 16 vCPUs (AMD EPYC, Intel Xeon).", "r²SCAN single point, in our DFT code, 2 runs (65 atoms): 45 to 195 s each on 16 vCPUs (AMD EPYC, Intel Xeon).", "r²SCAN single point, at the higher cutoff and on the finer mesh, in our DFT code, 3 runs (217 atoms): 216 to 464 s each on 16 vCPUs (AMD EPYC, Intel Xeon).", "relaxations in r²SCAN and then in HSE06, in our DFT code (65 atoms): 167 s on 16 vCPUs (AMD EPYC).", "elastic bands in r²SCAN and then in HSE06, with their ends' relaxations, in our DFT code, 2 runs (65 atoms): 791 to 3,956 s each on 16 vCPUs (Intel Xeon).", "HSE06 single point, in our DFT code (65 atoms): 111 s on 16 vCPUs (Intel Xeon).", "r²SCAN single points that test a closed shell against spin-polarised states, in our DFT code (217 atoms): 918 s on 16 vCPUs (Intel Xeon).", "r²SCAN and HSE06 single points that test a closed shell against spin-polarised states, in our DFT code, 2 runs (65 atoms): 838 to 1,060 s each on 16 vCPUs (Intel Xeon)."]}